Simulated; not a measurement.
{"series": "Ions by the loss of X from GeI3X, in the gas", "what_changes": "the ligand X", "about": "These values are gathered from the members' own records, and the series may have further members that aren't given here. A pair of members is compared in the methods that have both. The methods disagree on it if two put it in opposite orders, each by more than any stated margin, and it's otherwise too close to tell if one is within that margin. Signs are counted likewise. A percentage is null where the mean size is within the margin. Agreement between methods doesn't show that they're right.", "quantities": [{"quantity": "the threshold at 0 K of dissociative attachment, with the electron on what is lost, in eV", "methods_and_checks": ["A threshold is the least energy that an electron has to bring for the parts at rest, with no barrier or resonance calculated, and a negative one means that the step gives out energy. Single points in PySCF, in a triple-zeta basis with diffuse functions (quadruple zeta for CCSD(T)), on ωB97X-D3(BJ) structures, with a shared spin–orbit shift and, unless the value is vertical, zero-point energy. A member may never have been made. Each ion has the lowest form that any start reached. Other isomers weren't searched for, and may lie lower. Thresholds of attachment aren't checked against measurements."], "members": [{"member": "e⁻ + GeHI3 → GeI3 + H⁻ (X = H)", "ωB97M-V": 2.19, "PBE0-D3(BJ)": 2.22, "r²SCAN-D4": 2.1, "B2GP-PLYP-D3(BJ)": 2.36, "CCSD(T)": 2.29}, {"member": "e⁻ + GeMeI3 → GeI3 + CH3⁻ (X = Me)", "ωB97M-V": 2.93, "PBE0-D3(BJ)": 2.94, "r²SCAN-D4": 2.78, "B2GP-PLYP-D3(BJ)": 2.98, "CCSD(T)": 2.96}, {"member": "e⁻ + GeFI3 → GeI3 + F⁻ (X = F)", "ωB97M-V": 1.44, "PBE0-D3(BJ)": 1.37, "r²SCAN-D4": 1.39, "B2GP-PLYP-D3(BJ)": 1.4, "CCSD(T)": 1.51}, {"member": "e⁻ + GeClI3 → GeI3 + Cl⁻ (X = Cl)", "ωB97M-V": -0.08, "PBE0-D3(BJ)": -0.09, "r²SCAN-D4": -0.18, "B2GP-PLYP-D3(BJ)": -0.04, "CCSD(T)": -0.01}, {"member": "e⁻ + GeBrI3 → GeI3 + Br⁻ (X = Br)", "ωB97M-V": -0.38, "PBE0-D3(BJ)": -0.37, "r²SCAN-D4": -0.48, "B2GP-PLYP-D3(BJ)": -0.3, "CCSD(T)": -0.34}, {"member": "e⁻ + GeI4 → GeI3 + I⁻ (X = I)", "ωB97M-V": -0.72, "PBE0-D3(BJ)": -0.69, "r²SCAN-D4": -0.84, "B2GP-PLYP-D3(BJ)": -0.58, "CCSD(T)": -0.68}], "agreement": {"margin": 0.05, "all methods": {"on_each_member's_sign": {"agree": 5, "disagree": 0, "too_close_to_tell": 1}, "on_each_pair's_order": {"agree": 15, "disagree": 0}}, "PBE0-D3(BJ) against ωB97M-V": {"on_each_member's_sign": {"agree": 6, "disagree": 0}, "on_each_pair's_order": {"agree": 15, "disagree": 0}, "mean_difference": 0.0, "mean_absolute_difference_as_percent_of_the_mean_size": 2.1, "mean_absolute_difference_in_changes_between_members_as_percent_of_their_mean_size": 2.3}, "r²SCAN-D4 against ωB97M-V": {"on_each_member's_sign": {"agree": 6, "disagree": 0}, "on_each_pair's_order": {"agree": 15, "disagree": 0}, "mean_difference": -0.102, "mean_absolute_difference_as_percent_of_the_mean_size": 7.9, "mean_absolute_difference_in_changes_between_members_as_percent_of_their_mean_size": 2.1}, "B2GP-PLYP-D3(BJ) against ωB97M-V": {"on_each_member's_sign": {"agree": 5, "disagree": 0, "too_close_to_tell": 1}, "on_each_pair's_order": {"agree": 15, "disagree": 0}, "mean_difference": 0.0733, "mean_absolute_difference_as_percent_of_the_mean_size": 6.7, "mean_absolute_difference_in_changes_between_members_as_percent_of_their_mean_size": 5.0}, "CCSD(T) against ωB97M-V": {"on_each_member's_sign": {"agree": 5, "disagree": 0, "too_close_to_tell": 1}, "on_each_pair's_order": {"agree": 15, "disagree": 0}, "mean_difference": 0.0583, "mean_absolute_difference_as_percent_of_the_mean_size": 4.5, "mean_absolute_difference_in_changes_between_members_as_percent_of_their_mean_size": 1.7}}}, {"quantity": "the threshold at 0 K of dissociative ionisation, in eV", "methods_and_checks": ["A threshold is the least energy that an electron has to bring for the parts at rest, with no barrier or resonance calculated, and a negative one means that the step gives out energy. Single points in PySCF, in a triple-zeta basis with diffuse functions (quadruple zeta for CCSD(T)), on ωB97X-D3(BJ) structures, with a shared spin–orbit shift and, unless the value is vertical, zero-point energy. A member may never have been made. Each ion has the lowest form that any start reached. Other isomers weren't searched for, and may lie lower. The check that follows covers only the members that are marked as within it. On 16 measured thresholds of dissociative ionisation (of halomethanes, three hydrides and three carbonyls), ωB97M-V is off by a mean of 0.25 eV (2.1%), which passes the limit of 3% that was set beforehand, as do its trends."], "members": [{"member": "e⁻ + GeHI3 → GeI3⁺ + H + 2 e⁻ (X = H)", "ωB97M-V": 10.6, "PBE0-D3(BJ)": 10.43, "r²SCAN-D4": 10.45, "B2GP-PLYP-D3(BJ)": 10.39, "CCSD(T)": 10.56}, {"member": "e⁻ + GeMeI3 → GeI3⁺ + CH3 + 2 e⁻ (X = Me)", "ωB97M-V": 10.63, "PBE0-D3(BJ)": 10.49, "r²SCAN-D4": 10.32, "B2GP-PLYP-D3(BJ)": 10.45, "CCSD(T)": 10.56}, {"member": "e⁻ + GeFI3 → GeI3⁺ + F + 2 e⁻ (X = F)", "ωB97M-V": 12.43, "PBE0-D3(BJ)": 12.22, "r²SCAN-D4": 12.35, "B2GP-PLYP-D3(BJ)": 12.27, "CCSD(T)": 12.4}, {"member": "e⁻ + GeClI3 → GeI3⁺ + Cl + 2 e⁻ (X = Cl)", "ωB97M-V": 11.16, "PBE0-D3(BJ)": 11.06, "r²SCAN-D4": 11.05, "B2GP-PLYP-D3(BJ)": 10.99, "CCSD(T)": 11.06}, {"member": "e⁻ + GeBrI3 → GeI3⁺ + Br + 2 e⁻ (X = Br)", "ωB97M-V": 10.5, "PBE0-D3(BJ)": 10.52, "r²SCAN-D4": 10.51, "B2GP-PLYP-D3(BJ)": 10.45, "CCSD(T)": 10.47}, {"member": "e⁻ + GeI4 → GeI3⁺ + I + 2 e⁻ (X = I)", "ωB97M-V": 9.85, "PBE0-D3(BJ)": 9.91, "r²SCAN-D4": 9.83, "B2GP-PLYP-D3(BJ)": 9.85, "CCSD(T)": 9.8}], "agreement": {"margin": 0.05, "all methods": {"on_each_member's_sign": {"agree": 6, "disagree": 0}, "on_each_pair's_order": {"agree": 12, "disagree": 3}}, "PBE0-D3(BJ) against ωB97M-V": {"on_each_member's_sign": {"agree": 6, "disagree": 0}, "on_each_pair's_order": {"agree": 12, "disagree": 1, "too_close_to_tell": 2}, "mean_difference": -0.09, "mean_absolute_difference_as_percent_of_the_mean_size": 1.1, "mean_absolute_difference_in_changes_between_members_as_percent_of_their_mean_size": 13.1}, "r²SCAN-D4 against ωB97M-V": {"on_each_member's_sign": {"agree": 6, "disagree": 0}, "on_each_pair's_order": {"agree": 12, "disagree": 2, "too_close_to_tell": 1}, "mean_difference": -0.11, "mean_absolute_difference_as_percent_of_the_mean_size": 1.0, "mean_absolute_difference_in_changes_between_members_as_percent_of_their_mean_size": 13.5}, "B2GP-PLYP-D3(BJ) against ωB97M-V": {"on_each_member's_sign": {"agree": 6, "disagree": 0}, "on_each_pair's_order": {"agree": 12, "disagree": 1, "too_close_to_tell": 2}, "mean_difference": -0.128, "mean_absolute_difference_as_percent_of_the_mean_size": 1.2, "mean_absolute_difference_in_changes_between_members_as_percent_of_their_mean_size": 9.7}, "CCSD(T) against ωB97M-V": {"on_each_member's_sign": {"agree": 6, "disagree": 0}, "on_each_pair's_order": {"agree": 14, "disagree": 0, "too_close_to_tell": 1}, "mean_difference": -0.0533, "mean_absolute_difference_as_percent_of_the_mean_size": 0.5, "mean_absolute_difference_in_changes_between_members_as_percent_of_their_mean_size": 3.2}}}, {"quantity": "the threshold at 0 K of dissociative attachment, with the electron on what remains, in eV", "methods_and_checks": ["A threshold is the least energy that an electron has to bring for the parts at rest, with no barrier or resonance calculated, and a negative one means that the step gives out energy. Single points in PySCF, in a triple-zeta basis with diffuse functions (quadruple zeta for CCSD(T)), on ωB97X-D3(BJ) structures, with a shared spin–orbit shift and, unless the value is vertical, zero-point energy. A member may never have been made. Each ion has the lowest form that any start reached. Other isomers weren't searched for, and may lie lower. Thresholds of attachment aren't checked against measurements."], "members": [{"member": "e⁻ + GeHI3 → GeI3⁻ + H (X = H)", "ωB97M-V": -0.86, "PBE0-D3(BJ)": -0.87, "r²SCAN-D4": -0.85, "B2GP-PLYP-D3(BJ)": -0.83, "CCSD(T)": -0.76}, {"member": "e⁻ + GeMeI3 → GeI3⁻ + CH3 (X = Me)", "ωB97M-V": -0.83, "PBE0-D3(BJ)": -0.81, "r²SCAN-D4": -0.98, "B2GP-PLYP-D3(BJ)": -0.76, "CCSD(T)": -0.76}, {"member": "e⁻ + GeFI3 → GeI3⁻ + F (X = F)", "ωB97M-V": 0.96, "PBE0-D3(BJ)": 0.92, "r²SCAN-D4": 1.05, "B2GP-PLYP-D3(BJ)": 1.06, "CCSD(T)": 1.09}, {"member": "e⁻ + GeClI3 → GeI3⁻ + Cl (X = Cl)", "ωB97M-V": -0.31, "PBE0-D3(BJ)": -0.24, "r²SCAN-D4": -0.25, "B2GP-PLYP-D3(BJ)": -0.22, "CCSD(T)": -0.26}, {"member": "e⁻ + GeBrI3 → GeI3⁻ + Br (X = Br)", "ωB97M-V": -0.96, "PBE0-D3(BJ)": -0.78, "r²SCAN-D4": -0.79, "B2GP-PLYP-D3(BJ)": -0.76, "CCSD(T)": -0.85}, {"member": "e⁻ + GeI4 → GeI3⁻ + I (X = I)", "ωB97M-V": -1.61, "PBE0-D3(BJ)": -1.39, "r²SCAN-D4": -1.47, "B2GP-PLYP-D3(BJ)": -1.36, "CCSD(T)": -1.51}], "agreement": {"margin": 0.05, "all methods": {"on_each_member's_sign": {"agree": 6, "disagree": 0}, "on_each_pair's_order": {"agree": 12, "disagree": 3}}, "PBE0-D3(BJ) against ωB97M-V": {"on_each_member's_sign": {"agree": 6, "disagree": 0}, "on_each_pair's_order": {"agree": 12, "disagree": 1, "too_close_to_tell": 2}, "mean_difference": 0.0733, "mean_absolute_difference_as_percent_of_the_mean_size": 9.8, "mean_absolute_difference_in_changes_between_members_as_percent_of_their_mean_size": 12.9}, "r²SCAN-D4 against ωB97M-V": {"on_each_member's_sign": {"agree": 6, "disagree": 0}, "on_each_pair's_order": {"agree": 12, "disagree": 2, "too_close_to_tell": 1}, "mean_difference": 0.0533, "mean_absolute_difference_as_percent_of_the_mean_size": 11.2, "mean_absolute_difference_in_changes_between_members_as_percent_of_their_mean_size": 13.6}, "B2GP-PLYP-D3(BJ) against ωB97M-V": {"on_each_member's_sign": {"agree": 6, "disagree": 0}, "on_each_pair's_order": {"agree": 12, "disagree": 1, "too_close_to_tell": 2}, "mean_difference": 0.123, "mean_absolute_difference_as_percent_of_the_mean_size": 13.4, "mean_absolute_difference_in_changes_between_members_as_percent_of_their_mean_size": 10.1}, "CCSD(T) against ωB97M-V": {"on_each_member's_sign": {"agree": 6, "disagree": 0}, "on_each_pair's_order": {"agree": 14, "disagree": 0, "too_close_to_tell": 1}, "mean_difference": 0.0933, "mean_absolute_difference_as_percent_of_the_mean_size": 10.1, "mean_absolute_difference_in_changes_between_members_as_percent_of_their_mean_size": 3.5}}}]}